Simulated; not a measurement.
{"formula": "Ti3SnC2", "space_group": "P6_3/mmc", "property": "electron–phonon coupling and superconductivity", "method": {"name": "Harmonic phonons and their coupling to the electrons by linear response in PBEsol, with spin–orbit coupling, and then the isotropic Eliashberg equations, with an assumed μ* of 0.13, the conventional value (arXiv:cond-mat/9604124), which we take at the phonons' root mean square energy", "program": "dft", "known_error": "In our tests on 11 heavy superconductors it gave 0.4 to 3.4 times the measured transition temperatures, and typically 0.8 times."}, "notes": ["The mesh of phonons stands for a supercell 12 Å wide. The electrons' smearing of 0.4 eV, with which the phonons were calculated, can hide a weak charge-density wave. For the sums over the Fermi surface, the phonons and their coupling were interpolated onto a much denser mesh.", "With an eighth of the points on the mesh for the Fermi surface, λ comes out within 1%. The full mesh's density of states is within 3% of the converged one. The phonons' own mesh wasn't refined. At q = (0, 0, 0.5) and q = (0.5, 0, 0.5) in the reciprocal axes of the cell that is given, where a distortion would double the primitive cell, the phonons are merely interpolated, so an instability there could be missed.", "A transition temperature of zero means that none was found down to 0.1 K.", "It's in PBEsol since we don't run r²SCAN's linear response with spin–orbit coupling."], "caution": "Some of these results are doubtful; see the notes after them.", "values": {"electron_phonon_coupling_lambda": 0.21, "lambda_by_the_element_that_moves": {"Ti": 0.12, "Sn": 0.04, "C": 0.05}, "three_lowest_branches_share_of_lambda_percent": 9, "most_strongly_coupled_share_of_the_zone_that_gives_half_of_lambda_percent": 40, "superconducting_temperature_K": 0.0, "superconducting_temperature_at_other_mu_star_K": {"0.10": 0, "0.16": 0}, "superconducting_temperature_anisotropic_K": 0.0, "sommerfeld_coefficient_with_phonon_enhancement_mJ_per_K2_per_mol_of_formula_units": 5.9, "states_of_both_spins_at_fermi_level_per_eV_per_atom": 0.35, "plasma_energy_eV": 3.9, "root_mean_square_fermi_speed_1e6_m_per_s": 0.46, "coupling_weighted_logarithmic_mean_phonon_energy_meV": 34, "coupling_weighted_root_mean_square_phonon_energy_meV": 45, "lambda_times_mean_square_phonon_energy_meV2": 440, "phonon_energy_below_which_half_of_lambda_lies_meV": 34, "highest_phonon_energy_meV": 83}, "structure": {"cell": {"a": 3.138, "c": 18.67}, "sites": [["Ti", "2a", 0, 0, 0], ["Ti", "4f", "1/3", "2/3", 0.1245], ["Sn", "2b", 0, 0, 0.25], ["C", "4f", "1/3", "2/3", 0.5685]], "relaxed_in": "r²SCAN", "starting_structure": "a calculated one from the Materials Project"}, "ground_state": {"method": "r²SCAN", "program": "dft", "energy_above_hull_meV_per_atom": 0, "magnetic_order": "none"}, "notes_on_the_results": {"notes": ["The values aren't for the structure given, but for the one to which it relaxes again in PBEsol without spin–orbit coupling, where its volume is 2.3% smaller."]}, "run_times": {"this_property": ["PBEsol single point (12 atoms, 128 k-points): 7 s on 4 vCPUs (Intel Xeon Platinum 8259CL).", "PBEsol single point (12 atoms, 768 k-points): 3 s on one H100 GPU.", "PBEsol relaxation (12 atoms, 288 k-points, 6 steps): 9 s on 16 vCPUs (AMD EPYC).", "PBEsol+SOC DFPT electron–phonon coupling with its ground state, Boltzmann resistivity and Eliashberg equations (12 atoms, 432 k-points, 16-point q-mesh, 8,192-point fine k- and q-mesh): 1.9 h on 60 vCPUs (Intel Xeon).", "Together these used 117 vCPU-hours and 3 s of an H100."]}}